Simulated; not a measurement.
{"formula": "Cu2Au6Sn", "space_group": "C2/m", "property": "relaxed structure and formation energy", "method": {"name": "r²SCAN", "program": "dft", "known_error": "On alloys and other crystals with few anions or none in our tests, it missed measured formation enthalpies by 0.05 eV per atom and volumes by 1.5% on average. Its competing phases and elements may have used any of our builds. Put on one zero, their energies agreed within 0.13 meV per atom in nine of ten, but about one magnetic run in fifty ended in another state."}, "notes": ["A learned potential took the relaxation's first steps, and DFT finished it. No distortion of lower symmetry was looked for, except any that an order of spins or orbitals brings, so the crystal may be unstable against one.", "The values with spin–orbit coupling rest on a further run, with no atom moved. All the others leave it out.", "The hull is built from a list of measured and predicted phases of these elements, in the same method. Most of those were relaxed by a learned potential and then loosely by DFT, which in a few left the potential's cell as it was.", "In our tests the cohesive energies of 22 transition metals missed by 0.4 eV per atom on average, and a compound carries its elements' errors in proportion.", "The states at the Fermi level are averaged over about 0.1 eV.", "A label such as Au1 counts that element's sites, in the structure's order.", "The formation energy is relative to fcc Cu, fcc Au and grey Sn.", "Our list of phases has no other structure of this formula, so none was compared.", "r²SCAN puts grey tin, the reference for Sn, about 0.1 eV per atom too far below white tin, the metal (against the real difference in Mehl et al., arXiv:2010.07168). So a metal's formation energy can be about 0.1 eV too high for each Sn atom, as our fit to measured intermetallics also finds, with a wide scatter. That changes its energy above the hull only where elemental Sn is a competing phase."], "values": {"formation_energy_eV_per_atom": 0.002, "energy_above_hull_meV_per_atom": 62, "cohesive_energy_eV_per_atom": 3.51, "band_gap_eV": 0.0, "states_at_fermi_level_per_eV_per_atom": 0.29, "unenhanced_sommerfeld_coefficient_mJ_per_K2_per_mol_of_atoms": 0.68, "density_g_per_cm3": 15.51, "volume_Å3_per_atom": 16.98, "magnetic_order": "none", "formation_energy_with_spin_orbit_eV_per_atom": -0.002, "band_gap_with_spin_orbit_eV": 0.0, "states_at_fermi_level_with_spin_orbit_per_eV_per_atom": 0.3, "dimensions_of_bonding": 3, "is_polar": false, "nearest_neighbours_Å": {"Cu–Au": 2.71, "Au–Sn": 2.8}, "neighbours": {"Cu": "10 Au (8 at 2.71 to 2.87 and 2 at 3.22 to 3.36 Å) and 2 Sn at 3.06 Å", "Au1": "3 Cu (2 at 2.71 and 1 at 2.87 Å), 8 Au at 2.85 to 3.28 Å and 1 Sn at 2.88 Å [cuboctahedron]", "Au2": "4 Cu (2 at 2.74, 1 at 3.22 and 1 at 3.36 Å), 3 Sn (1 at 2.80 and 2 at 2.97 Å) and 5 Au (2 at 2.85, 2 at 2.88 and 1 at 2.91 Å)", "Au3": "3 Cu (2 at 2.72 and 1 at 2.78 Å) and 9 Au at 2.85 to 2.94 Å [cuboctahedron]", "Sn": "8 Au (2 at 2.80, 2 at 2.88 and 4 at 2.97 Å) and 4 Cu at 3.06 Å [cuboctahedron]"}, "shortest_distances_of_other_pairs_Å": {"Cu–Cu": 3.84, "Sn–Sn": 3.84}, "lowest_mixture_of_other_formulas": [{"formula": "CuAu2", "space_group": "I4/mmm", "share_of_atoms": 0.667, "formation_energy_eV_per_atom": -0.046, "structure_is_from": "Alexandria"}, {"formula": "AuSn", "space_group": "P6_3/mmc", "share_of_atoms": 0.222, "formation_energy_eV_per_atom": -0.13, "structure_is_from": "the Materials Project"}, {"formula": "Au", "share_of_atoms": 0.111}], "energy_above_that_mixture_meV_per_atom": 62}, "structure": {"cell": {"a": 9.244, "b": 3.839, "c": 9.029, "beta": 107.48}, "sites": [["Cu", "4i", 0.3185, 0, 0.7491], ["Au", "4i", 0.0056, 0, 0.3203], ["Au", "4i", 0.3166, 0, 0.1201], ["Au", "4i", 0.3376, 0, 0.4478], ["Sn", "2a", 0, 0, 0]], "relaxed_in": "r²SCAN", "before_relaxation": {"source": "a calculated one from the Alexandria database", "space_group": "C2/m", "cell": {"a": 9.663, "b": 3.708, "c": 9.285, "beta": 107.1}, "sites": [["Cu", "4i", 0.3188, 0, 0.7465], ["Au", "4i", 0.0051, 0, 0.3181], ["Au", "4i", 0.3102, 0, 0.1215], ["Au", "4i", 0.3394, 0, 0.4489], ["Sn", "2a", 0, 0, 0]]}}, "notes_on_the_results": {"notes": ["No lower state came from starting with parallel spins."]}, "run_times": {"relaxation_and_ground_state": ["The learned potential PET-MAD, first guess at the structure, which DFT may not use (9 atoms): 21 s on 4 vCPUs (Intel Xeon).", "r²SCAN single point, 4 runs (9 atoms): from 20 s (200 k-points, light settings) to 36 s (200 k-points, spin-polarised, light settings) on 4 vCPUs (Intel Xeon), summing to 1.9 min.", "r²SCAN single point (9 atoms, 675 k-points): 22 s on 16 vCPUs (Intel Xeon).", "r²SCAN relaxation, 2 runs (9 atoms): 21 s (240 k-points, 12 steps) and 75 s (675 k-points, 8 steps) on 16 vCPUs (Intel Xeon).", "r²SCAN single point with band energies (9 atoms, 300 k-points, bands at 368 k-points): 37 s on 16 vCPUs (Intel Xeon).", "r²SCAN single point with density of states (9 atoms, 144 k-points, 1,152-point k-mesh for the density of states): 16 s on 16 vCPUs (Intel Xeon).", "r²SCAN+SOC single point with density of states (9 atoms, 144 k-points, 1,152-point k-mesh for the density of states): 1.7 min on 16 vCPUs (Intel Xeon).", "Together these used 82 vCPU-minutes."]}}